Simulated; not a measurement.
{"formula": "ZrTiNi2", "space_group": "R-3m", "property": "plasma frequency and Fermi velocity", "method": {"name": "r²SCAN", "program": "The DFT code and BoltzTraP2 26.3.1", "known_error": "In our tests on 28 metals, its plasma frequencies missed the measured ones by 13% in the median and were mostly too high, most of all in the magnets Fe and FeSn, at 1.7 and 2.6 times the measured."}, "notes": ["BoltzTraP2 interpolated the bands from 1024 irreducible k-points. The sums over the Fermi surface are at 300 K, without spin–orbit coupling. The plasma frequency is Drude's, unscreened. All electrons are taken to have one mean free path λ, which isn't calculated. Correlations that make electrons heavier are left out."], "values": {"plasma_frequency_eV": 2.86, "rms_fermi_velocity_1e5_m_per_s": 2.93, "resistivity_times_mean_free_path_1e-16_ohm_m2": 19.3, "lowest_plasma_frequency_eV": 2.69, "highest_plasma_frequency_eV": 2.94, "resistivity_times_mean_free_path_along_best_axis_1e-16_ohm_m2": 18.7, "resistivity_times_mean_free_path_along_worst_axis_1e-16_ohm_m2": 20.7}, "structure": {"cell": {"a": 4.151, "c": 12.334}, "sites": [["Zr", "3a", 0, 0, 0], ["Ti", "3b", 0, 0, 0.5], ["Ni", "6c", 0, 0, 0.2145]], "relaxed_in": "r²SCAN", "starting_structure": "a calculated one from the Alexandria database"}, "ground_state": {"method": "r²SCAN", "program": "dft", "energy_above_hull_meV_per_atom": 57, "magnetic_order": "none"}, "notes_on_the_results": {"notes": ["The plasma frequency is 2.94 eV in the ab plane and 2.69 along c, with a root mean square of 2.86. On their own k-mesh, these sums have 0.56 states per eV and atom at the Fermi level.", "The resistivity times λ is 18.7 × 10⁻¹⁶ Ω m² in the ab plane and 20.7 along c, with a harmonic mean of 19.3.", "The remaining notes are on the crystal's structure and ground state.", "Another structure of this formula, one from Alexandria in space group P2_1/m, lies 51 meV per atom below the crystal."]}, "run_times": {"this_property": ["r²SCAN single point with band energies, 4 runs (4 atoms, 800 k-points): from 15 s (bands at 146 k-points) to 26 s (bands at 320 k-points) on 4 vCPUs (Intel Xeon), summing to 81 s.", "r²SCAN single point with band energies (4 atoms, 800 k-points, bands at 1,024 k-points): 12 s on 16 vCPUs (Intel Xeon).", "BoltzTraP2, band interpolation and Boltzmann transport, 3 runs (4 atoms, 4 bands): from 5 s (146 irreducible k-points) to 8 s (1,024 irreducible k-points) on 4 vCPUs (AMD EPYC), summing to 19 s.", "Together these used 9.9 vCPU-minutes."]}}